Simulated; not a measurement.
{"formula": "Rb2Er2PaS6", "space_group": "C2/m", "property": "magnetic ground state among collinear orders", "method": {"name": "r²SCAN+rVV10", "program": "our DFT code", "known_error": "On compounds of Ce, Yb and the actinides in our tests, it told rightly whether a magnet has a net moment or is an antiferromagnet in 29 of 41, and gave moments to 30 of 43 that have no magnetic order. Its competing phases and elements may have used any of our builds. Put on one zero, their energies agreed within 0.13 meV per atom in nine of ten, but about one magnetic run in fifty ended in another state."}, "notes": ["The moments are spins alone, and a site's is that within a sphere whose radius is about 0.4 of its atom's shortest bond.", "The values with spin–orbit coupling rest on a further run, with no atom moved and the spins started along c. All the others leave it out. That run, and the one without it on the same k-points, are VASP's in r²SCAN, since our DFT code can't add it with our PAW files that hold 4f electrons in the core. VASP's hold them there too.", "Few compounds of Pa have been made, so a missing competing phase is likelier than usual.", "Er is calculated as trivalent, with its 4f electrons held in the core, so their moment and levels are left out. Its PAW file is pslibrary's, regenerated with an added f projector that was set by agreement with VASP.", "A partly filled 5f shell has several states in r²SCAN, and a calculation can end in one that is up to 0.1 eV per atom above the lowest, with another gap and another ranking of the magnetic orders.", "The moments on protactinium are the spins alone, without the orbital moment, which opposes the spin and is usually as large or larger. The real moments on protactinium, and their order, may be quite different, or they may vanish.", "r²SCAN puts the filled 5f levels of protactinium too high and the empty ones too low, so the real gap may be much wider than r²SCAN's.", "The ground state's values with spin–orbit coupling are our DFT code's without it, plus the changes that VASP finds in r²SCAN, since our DFT code can't add it with our PAW files that hold 4f electrons in the core."], "caution": "Some of these results are doubtful; see the notes after them.", "values": {"magnetic_order_without_4f_moments": "ferromagnetic", "kind_of_order_is_decided_in_this_method": false, "net_moment_without_4f_moments_μB_per_formula_unit": 1.0, "magnetisation_without_4f_moments_T": 0.036, "site_moments_without_4f_moments_μB": {"Pa": 0.91}, "with_spin_orbit": {"sizes_of_spin_moments_without_4f_moments_μB": {"Pa": 0.88}, "net_spin_moment_without_4f_moments_μB_per_formula_unit": 0.95}, "without_it_on_the_same_k_points": {"sizes_of_spin_moments_without_4f_moments_μB": {"Pa": 0.92}, "net_spin_moment_without_4f_moments_μB_per_formula_unit": 1.0}, "list_of_orders": [{"order": "parallel spins", "energy_meV_per_magnetic_atom": 0}, {"order": "spins opposed in none of the Pa–Pa pairs at 6.91 Å and all at 8.09 Å", "energy_meV_per_magnetic_atom": 0.0}, {"order": "spins opposed in 2/3 of the Pa–Pa pairs at 6.91 Å and none at 8.09 Å", "energy_meV_per_magnetic_atom": 2.8}, {"order": "spins opposed in 2/3 of the Pa–Pa pairs at 6.91 Å and all at 8.09 Å", "energy_meV_per_magnetic_atom": 2.8}]}, "structure": {"cell": {"a": 6.905, "b": 11.979, "c": 8.09, "beta": 106.65}, "sites": [["Rb", "4g", 0, 0.1676, 0], ["Er", "4h", 0, 0.3337, 0.5], ["Pa", "2c", 0, 0, 0.5], ["S", "4i", 0.2712, 0, 0.311], ["S", "8j", 0.2299, 0.168, 0.6886]], "relaxed_in": "r²SCAN+rVV10", "starting_structure": "a calculated one from the Alexandria database"}, "ground_state": {"method": "r²SCAN+rVV10", "program": "our DFT code", "energy_above_hull_meV_per_atom": 11}, "notes_on_the_results": {"notes": ["By their coarse meshes of k-points, the list's energies can be several meV off.", "The magnetic order is undecided, since the lowest states are too close to rank with confidence. One of them has opposed spins and no net moment, and the values are for another.", "This is the lowest state found from eight collinear starts. The list's distances and energies, per Pa, are from rougher runs with fewer k-points, on the structure relaxed from parallel spins. With the full k-points, and relaxed only where that promised a gain, the best other state lies within 0.1 meV per Pa of it. In the rougher runs, an opposed order at +2.8 meV per Pa has a gap in r²SCAN+rVV10 that is 0.07 eV wider than parallel spins'. The list leaves out further states, from +3.0 up."]}}